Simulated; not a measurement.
{"formula": "Zn5Se4S", "space_group": "R3m", "property": "vacancy", "of": {"defect": "S vacancy", "charge": 0}, "method": {"name": "r²SCAN supercell, relaxed in a fixed cell", "program": "dft", "known_error": "In 25 pure metals the vacancy's energy was 0.3 eV from the measured one on average and up to 1.1 eV off, and five vacancies other than O's in compounds with a gap were 0.2 to 1.1 eV too low; no alloy or metallic compound was checked, and of magnetic compounds only two oxides, whose O vacancies were 0.3 and 0.9 eV too high."}, "notes": ["It is in a supercell of 70 atoms that repeats every 10.5 Å.", "In the compound the chemical potential of S is at most its element's, and wherever it is lower, the vacancy costs less by as much.", "Only the neutral defect was calculated, though in a crystal with a gap a charged one may cost less.", "The remaining notes are on the crystal's structure and ground state.", "The gap in r²SCAN is typically 20 to 30% too narrow, by our tests."], "values": {"formation_energy_with_its_atom_put_in_its_element_eV": 3.99, "the_same_with_no_atom_moved_eV": 4.61, "element_as": "orthorhombic S₈ (space group Fddd)", "change_of_net_moment_muB": 0.0}, "structure": {"cell": {"a": 3.967, "c": 48.601}, "sites": [["Zn", "3a", 0, 0, 0], ["Zn", "3a", 0, 0, 0.1978], ["Zn", "3a", 0, 0, 0.3956], ["Zn", "3a", 0, 0, 0.5988], ["Zn", "3a", 0, 0, 0.7968], ["Se", "3a", 0, 0, 0.1474], ["Se", "3a", 0, 0, 0.5484], ["Se", "3a", 0, 0, 0.7464], ["Se", "3a", 0, 0, 0.9494], ["S", "3a", 0, 0, 0.3476]], "relaxed_in": "r²SCAN", "starting_structure": "a calculated one from the Materials Project"}, "ground_state": {"method": "r²SCAN", "program": "dft", "energy_above_hull_meV_per_atom": 8, "magnetic_order": "none"}, "notes_on_the_results": {"notes": ["Relaxing moves the nearest atoms: 4 Zn by between 0.60 Å inwards and 0.54 Å outwards. The distances that shorten by 0.4 Å or more, to under 3.6 Å, are 1 Zn–Zn from 3.80 to 2.53 Å and 1 Zn–Zn from 3.97 to 3.56 Å.", "The crystal's gap in r²SCAN is 1.89 eV, and the vacancy leaves no level deep in it, and no free electrons or holes. Its filled levels lie in the valence band or near it, so any electrons that it frees have gone there.", "A learned potential (PET-OMat) gave DFT its first guess. It also pushed the atoms around this vacancy to look for other minima, and the lowest that it reached in that way led DFT to the same energy as another starting structure. Also relaxed: the same site from the undistorted crystal, 0.23 eV higher (its largest move is Zn's 0.82 Å and its tightest new contact is Zn–Zn at 3.15 Å)."]}, "run_times": {"this_property": ["The learned potential PET-OMat, relaxations of a supercell with a vacancy (69 atoms, 1 defect position): 50 s on 16 vCPUs (AMD EPYC).", "r²SCAN relaxation in a fixed cell, 4 runs (4 k-points): from 2.2 min (70 atoms, 4 steps) to 6.3 min (69 atoms, 9 steps) on 16 vCPUs (AMD EPYC), summing to 15 min.", "r²SCAN single point, 8 runs (69 atoms): from 44 s (4 k-points) to 2.5 min (4 k-points, spin-polarised) on 16 vCPUs, summing to 13 min.", "r²SCAN single point, 2 runs (10 atoms): 18 s (28 k-points) and 40 s (84 k-points) on 4 vCPUs (AMD EPYC).", "Together these used 7.7 vCPU-hours.", "Its runs, timed or not, include those on the perfect crystal, but not any shared ones behind its element's energy."]}}